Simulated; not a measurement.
{"formula": "KSbO2", "space_group": "C2/c", "property": "phonon spectrum", "method": {"name": "harmonic phonons by finite displacements in r²SCAN", "program": "The DFT code for the forces and phonopy 4.13 for the interpolation, with our own scripts for the force constants and sums", "known_error": "In our tests of r²SCAN on insulators without moments, the highest optical frequency at Γ, without any longitudinal shift, was typically 1.3% from the measured one (91 crystals) and the entropy at 298 K 1.2% (62), with nine in ten within about 6 and 4%, but one soft polar mode was 30% too low."}, "notes": ["The force constants are from frozen waves at 6 distinct wavevectors, on a superlattice that is at least 11 Å across.", "The LO–TO splitting is from Born charges and ε∞ found by perturbation theory with r²SCAN.", "The optical frequencies at Γ are without the shift of the longitudinal modes.", "The sums over the modes are given whether or not the crystal survives to each temperature, and leave out anharmonicity and thermal expansion.", "An instability between the calculated wavevectors could be missed, as could a weak one to a uniform strain.", "The Debye temperature is that of a Debye spectrum with the same mean frequency, and can lie far from the usual one, which rests on the sound waves.", "A negative frequency is an imaginary one.", "Wavevectors q are in the reciprocal axes of the conventional cell. After ≡ comes the shortest equivalent one.", "The values leave out spin–orbit coupling.", "The remaining notes are on the crystal's structure and ground state.", "The gap in r²SCAN is typically 20 to 30% too narrow, by our tests."], "caution": "Some of these results are doubtful; see the notes after them.", "structure": {"cell": {"a": 7.879, "b": 8.325, "c": 5.598, "beta": 124.81}, "sites": [["K", "4e", 0, 0.1345, 0.25], ["Sb", "4e", 0, 0.5978, 0.25], ["O", "8f", 0.1811, 0.4488, 0.219]], "relaxed_in": "r²SCAN", "starting_structure": "a calculated one from the Materials Project"}, "values": {"has_imaginary_modes": false, "highest_frequency_cm-1": 657, "optical_frequencies_at_gamma_cm-1": [67, 111, 112, 120, 122, 131, 157, 175, 176, 183, 211, 230, 274, 321, 407, 419, 424, 537, 575, 609, 613], "highest_longitudinal_frequency_at_gamma_cm-1": 657, "frequencies_at_zone_boundary_cm-1": {"q = (1, 0, 0) ≡ (0, 1, 0)": [38, 61, 68, 75, 88, 104, 111, 124, 149, 152, 160, 188, 193, 218, 229, 280, 333, 420, 422, 425, 542, 583, 621, 657], "q = (1/2, 1/2, 0)": [39, 54, 61, 75, 96, 116, 118, 127, 152, 158, 164, 169, 192, 215, 231, 295, 333, 407, 417, 428, 557, 579, 614, 638], "q = (1/2, 1/2, 1/2)": [52, 58, 70, 77, 95, 96, 120, 128, 155, 157, 166, 176, 196, 200, 290, 292, 378, 394, 436, 438, 581, 589, 609, 638], "q = (0, 0, 1/2)": [55, 55, 72, 72, 96, 96, 128, 128, 155, 155, 162, 162, 199, 199, 291, 291, 384, 384, 461, 461, 580, 580, 604, 604], "q = (1, 0, 1/2)": [60, 60, 80, 80, 94, 94, 124, 124, 152, 152, 167, 167, 204, 204, 300, 300, 369, 369, 441, 441, 592, 592, 622, 622]}, "dispersion_cm-1": {"(ζ, 0, 0)": {"ζ = 0": [0, 0, 0, 67, 112, 114, 120, 122, 141, 157, 176, 182, 183, 211, 230, 305, 321, 407, 419, 424, 575, 588, 609, 613], "ζ = 1/4*": [-13, 28, 51, 70, 106, 114, 121, 123, 141, 158, 174, 174, 187, 212, 231, 305, 323, 406, 419, 426, 576, 581, 613, 617], "ζ = 1/2*": [33, 49, 69, 70, 101, 106, 124, 126, 150, 158, 161, 168, 191, 215, 231, 302, 328, 406, 418, 428, 566, 577, 617, 630], "ζ = 3/4*": [54, 58, 60, 72, 95, 100, 119, 126, 151, 156, 161, 173, 195, 217, 230, 290, 332, 413, 420, 428, 550, 581, 620, 648], "ζ = 1": [38, 61, 68, 75, 88, 104, 111, 124, 149, 152, 160, 188, 193, 218, 229, 280, 333, 420, 422, 425, 542, 583, 621, 657]}, "(0, ζ, 0)": {"ζ = 0": [0, 0, 0, 67, 111, 120, 122, 131, 143, 157, 175, 176, 183, 211, 230, 274, 339, 412, 419, 424, 537, 575, 609, 657], "ζ = 1/4*": [16, 22, 22, 70, 105, 117, 120, 135, 141, 156, 172, 179, 185, 213, 230, 275, 338, 413, 420, 424, 538, 577, 611, 657], "ζ = 1/2*": [29, 42, 43, 74, 95, 113, 114, 135, 142, 155, 167, 184, 188, 215, 230, 277, 336, 416, 421, 424, 539, 579, 615, 657], "ζ = 3/4*": [37, 56, 61, 75, 89, 107, 111, 128, 147, 153, 161, 187, 192, 217, 229, 280, 333, 419, 422, 425, 541, 582, 619, 657], "ζ = 1": [38, 61, 68, 75, 88, 104, 111, 124, 149, 152, 160, 188, 193, 218, 229, 280, 333, 420, 422, 425, 542, 583, 621, 657]}, "(0, 0, ζ)": {"ζ = 0": [0, 0, 0, 67, 111, 112, 120, 122, 133, 157, 176, 177, 183, 211, 230, 321, 407, 419, 424, 498, 550, 575, 609, 613], "ζ = 1/8*": [-15, 26, 44, 72, 102, 105, 123, 126, 131, 157, 170, 178, 185, 208, 240, 318, 398, 411, 429, 499, 553, 577, 608, 615], "ζ = 1/4*": [18, 50, 74, 77, 90, 95, 127, 128, 134, 158, 158, 181, 189, 201, 258, 309, 387, 398, 436, 495, 560, 579, 605, 618], "ζ = 3/8*": [44, 65, 66, 74, 93, 95, 128, 132, 143, 153, 160, 174, 194, 200, 277, 301, 382, 389, 445, 481, 571, 582, 602, 612], "ζ = 1/2": [55, 55, 72, 72, 96, 96, 128, 128, 155, 155, 162, 162, 199, 199, 291, 291, 384, 384, 461, 461, 580, 580, 604, 604]}}, "density_of_states": {"bin_width_cm-1": 40, "percent_of_modes": [2, 14, 11, 14, 14, 5, 2, 5, 2, 4, 8, 2, 0, 2, 7, 7, 1]}, "mean_frequency_cm-1": 263, "mean_frequency_by_element_cm-1": {"K": 128, "Sb": 161, "O": 382}, "debye_temperature_of_the_mean_frequency_K": 505, "widest_gap_cm-1": 38, "branch_groups": [{"branches": 14, "range_cm-1": [0, 218], "kinetic_energy_percent": {"K": 42, "Sb": 35, "O": 23}}, {"branches": 6, "range_cm-1": [229, 499], "kinetic_energy_percent": {"O": 87, "Sb": 13}}, {"branches": 4, "range_cm-1": [537, 657], "kinetic_energy_percent": {"O": 91}}], "zero_point_energy_meV_per_atom": 48.9, "vibrational_free_energy_meV_per_atom": {"50 K": 48, "100 K": 45, "200 K": 28, "298 K": 3, "600 K": -113, "1000 K": -325}, "vibrational_entropy_J_per_K_mol_atoms": {"50 K": 3.7, "100 K": 10.1, "200 K": 20.6, "298 K": 28.5, "600 K": 44.3, "1000 K": 56.7}, "isochoric_heat_capacity_J_per_K_mol_atoms": {"50 K": 6.3, "100 K": 12.2, "200 K": 18.2, "298 K": 21.1, "600 K": 23.8, "1000 K": 24.5}, "isochoric_specific_heat_at_298_K_J_per_g_K": 0.437, "mean_on_site_force_constant_N_per_m": {"K": 42, "Sb": 328, "O": 168}, "rms_displacement_along_one_axis_at_298_K_Å": null, "rms_displacement_along_one_axis_at_0_K_Å": null, "rms_displacement_by_axis_at_298_K_Å": null}, "ground_state": {"method": "r²SCAN", "program": "dft", "energy_above_hull_meV_per_atom": 0, "magnetic_order": "none"}, "notes_on_the_results": {"notes": ["No mode is imaginary at the wavevectors that were calculated. Between them the interpolation dips to 17i cm⁻¹ in a few modes, which is probably its own error. Calculated directly at q = (0, 0, 1/6), where it gave 14i, the lowest mode is 25 cm⁻¹.", "The zone's boundary is listed only where a wave doubles the cell. The softest mode there has 67% of its kinetic energy on Sb, 17% on O and 16% on K.", "The displacements are unsettled and may be far off, and the sums at 50 to 200 K are less sure than the rest, since they rest on the longest waves, which the interpolation makes too soft.", "The dispersion's lines are in the reciprocal axes of the conventional cell, and run from Γ up to the wave that doubles the primitive cell. A point with * is interpolated, which is least sure for the lowest branches, and can make a real mode imaginary. At ζ = 0 the longitudinal modes have their shift for that direction. Here the interpolation may well make the lowest modes too soft.", "The remaining notes are on the crystal's structure and ground state.", "Learned potentials relaxed some other structures of this formula and put them higher, and DFT didn't calculate them, so one may still be lower."]}, "run_times": {"this_property": ["r²SCAN single point, 16 runs (8 atoms, 192 k-points): 13 to 23 s each on 4 vCPUs (AMD EPYC), summing to 5.5 min.", "r²SCAN single point, 49 runs: from 7 s (16 atoms, 96 k-points) to 32 s (48 atoms, 32 k-points) on 16 vCPUs (AMD EPYC), summing to 12 min.", "r²SCAN DFPT permittivity and Born charges with their ground state (8 atoms, 100 k-points, further k-points of its own for the field's response): 12 s on 16 vCPUs (AMD EPYC).", "phonopy, phonon spectrum and thermal properties from given force constants (8 atoms): 3 s on 4 vCPUs (AMD EPYC).", "phonopy, phonon density of states from given force constants (8 atoms): 3 s on 4 vCPUs (AMD EPYC).", "phonopy, phonon dispersion from given force constants (8 atoms): 2 s on 4 vCPUs (AMD EPYC).", "Together these used 3.6 vCPU-hours."]}}